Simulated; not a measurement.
{"formula": "Cs4Fe2O5", "space_group": "C2/c", "property": "magnetic ordering temperature, exchange couplings and magnons", "method": {"name": "r²SCAN linear response, with a classical Monte Carlo", "program": "The DFT code and UppASD 6.0.2"}, "notes": ["These values belong to the calculated collinear order, which may well not be the real one, and another order would have others.", "The spins are turned slightly, with all the electrons free to relax, and the energy is mapped on E = −Σ J e·e over pairs of unit vectors, so a positive J favours parallel spins.", "The response leaves out the U with which the crystal was relaxed.", "The model leaves out anisotropy, which can hold a collinear order against a small gain.", "The Curie–Weiss temperature is much rougher than an ordering temperature, and can have the wrong sign where couplings compete.", "A coupling's neighbours are the number of such pairs that an atom of its first site has, on average.", "With the same couplings, quantum spins S would have mean-field and Curie–Weiss temperatures (S + 1)/S times as large as these classical ones.", "An element's sites are numbered as they come in the structure.", "The remaining notes are on the crystal's structure and ground state.", "In our tests on oxides, the gap in r²SCAN with a U missed measured ones by 0.5 eV on average, and was about as often too wide as too narrow.", "r²SCAN+U can choose the wrong magnetic order, or give one to a crystal that really has none."], "caution": "Some of these results are doubtful; see the notes after them.", "values": {"neel_temperature_K": null, "mean_field_temperature_K": 741, "curie_weiss_temperature_K": -761, "model_keeps_the_order": false, "magnon_bandwidth_meV": null, "mean_spins_with_what_they_induce_μB": {"Fe": 4.78}, "chief_couplings": [{"pair": "Fe–Fe", "distance_Å": 2.69, "neighbours": 1, "spins": "opposed", "J_meV": -81.8}, {"pair": "Fe–Fe", "distance_Å": 3.78, "neighbours": 1, "spins": "opposed", "J_meV": -111.9}, {"pair": "Fe–Fe", "distance_Å": 5.59, "neighbours": 2, "spins": "parallel", "J_meV": -1.3}, {"pair": "Fe–Fe", "distance_Å": 9.31, "neighbours": 2, "spins": "parallel", "J_meV": -0.09}]}, "structure": {"cell": {"a": 7.454, "b": 18.169, "c": 7.689, "beta": 107.13}, "sites": [["Cs", "4e", 0, 0.0183, 0.25], ["Cs", "4e", 0, 0.4661, 0.25], ["Cs", "8f", 0.1542, 0.3214, 0.614], ["Fe", "8f", 0.1487, 0.1585, 0.9006], ["O", "4c", 0.25, 0.25, 0], ["O", "8f", 0.1204, 0.1526, 0.6422], ["O", "8f", 0.2224, 0.4186, 0.9682]], "relaxed_in": "r²SCAN+U (U = 2.5 eV on Fe)", "starting_structure": "a calculated one from the Materials Project"}, "ground_state": {"method": "r²SCAN+U", "program": "dft", "energy_above_hull_meV_per_atom": 0, "magnetic_order": "antiferromagnetic"}, "notes_on_the_results": {"notes": ["In this calculation it is an insulator. The moment on O3 (0.31 μB) counts as induced, and not as a spin. Induced moments are by Hirshfeld's partitioning.", "All of one atom's couplings add up to: Fe +191 meV. In such a sum each counts as positive where it favours this order. The model fades them out between 7 and 14 Å, and each sum is of the faded ones, though the chief couplings are given whole. In the model, parallel spins lie 194 meV per spin above this order, with the structure held.", "Cooled in UppASD, the model ends in another collinear order, 0.17 meV per spin below this order. That gain is 0.2% of the cooled state's energy. In that state the Fe–Fe pairs at 6.51 Å that are opposed in this order have a mean cosine of +0.99, and the Fe–Fe pairs at 9.31 Å that are parallel in this order have a mean cosine of −0.99.", "In a classical Monte Carlo (UppASD) the cooled state orders at 43 K, against 741 K in mean field. Since that state isn't the collinear order that was calculated, only the mean-field figure, which is nearly the same for both, is given as a value. Its couplings of over a twentieth of the strongest join the spins only into chains. The Monte Carlo's figure then rests on what little holds the order together, and on the shape of the sample that was simulated, so it isn't given as a value. Whether and where the real crystal orders would also depend on quantum fluctuations and on the anisotropy, which is left out.", "The response is on a k-mesh of 40 points, with a smearing of 0.05 eV.", "For Cr, Mn, Fe and Ni, r²SCAN's couplings are usually too strong (judging by Alaei et al., arXiv:2504.15764). Classical spins order too low, which partly hides that in the temperature.", "The remaining notes are on the crystal's structure and ground state.", "Learned potentials relaxed some other structures of this formula and put them higher, and DFT didn't calculate them, so one may still be lower."]}, "run_times": {"this_property": ["r²SCAN single point (22 atoms, 36 k-points, spin-polarised, light settings): 20 s on 16 vCPUs (AMD EPYC).", "r²SCAN single point with exchange couplings (22 atoms, 40 k-points, spin-polarised): 2.7 min on 16 vCPUs (Intel Xeon).", "UppASD, classical Heisenberg Monte Carlo temperature scan with the model's ground state and spin waves (4 spins and 196 couplings per cell, supercells of some thousands of spins): 4.3 min on 2 vCPUs (AMD EPYC).", "Together these used 57 vCPU-minutes."]}}